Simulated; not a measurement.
{"formula": "CaAsSe3", "space_group": "P2_1/c", "property": "relaxed structure and formation energy", "method": {"name": "r²SCAN+rVV10", "program": "dft"}, "notes": ["A learned potential took the relaxation's first steps, and DFT finished it. No distortion of lower symmetry was looked for, except any that an order of spins or orbitals brings, so the crystal may be unstable against one.", "The hull is built from a list of measured and predicted phases of these elements, in the same method. Most of those were relaxed by a learned potential and then loosely by DFT, which in a few left the potential's cell as it was.", "A label such as Se1 counts that element's sites, in the structure's order.", "The formation energy is relative to fcc Ca, grey As and trigonal Se.", "Our list of phases has no other structure of this formula, so none was compared.", "The gap in r²SCAN+rVV10 is typically 20 to 30% too narrow, by our tests."], "values": {"formation_energy_eV_per_atom": -0.934, "energy_above_hull_meV_per_atom": 69, "cohesive_energy_eV_per_atom": 3.61, "band_gap_eV": 1.74, "gap_is_direct": false, "least_direct_gap_eV": 1.9, "density_g_per_cm3": 4.52, "volume_Å3_per_atom": 25.87, "magnetic_order": "none", "dimensions_of_bonding": 3, "is_polar": false, "nearest_neighbours_Å": {"As–Se": 2.3, "Ca–Se": 3.02}, "neighbours": {"Ca": "8 Se at 3.02 to 3.42 Å", "As": "3 Se (1 at 2.30 and 2 at 2.31 Å) and 1 As at 2.44 Å", "Se1": "1 As at 2.30 Å and 3 Ca (1 at 3.03, 1 at 3.06 and 1 at 3.42 Å)", "Se2": "1 As at 2.31 Å and 3 Ca (1 at 3.19, 1 at 3.20 and 1 at 3.41 Å)", "Se3": "1 As at 2.31 Å and 2 Ca at 3.02 and 3.03 Å"}, "shortest_distances_of_other_pairs_Å": {"Ca–As": 3.77}, "lowest_mixture_of_other_formulas": [{"formula": "As2Se3", "space_group": "P2_1/c", "share_of_atoms": 0.5, "formation_energy_eV_per_atom": -0.137, "structure_is_from": "the Materials Project"}, {"formula": "CaSe", "space_group": "Fm-3m", "share_of_atoms": 0.4, "formation_energy_eV_per_atom": -2.337, "structure_is_from": "the Materials Project"}, {"formula": "Se", "share_of_atoms": 0.1}], "energy_above_that_mixture_meV_per_atom": 69}, "structure": {"cell": {"a": 6.979, "b": 7.603, "c": 11.728, "beta": 123.74}, "sites": [["Ca", "4e", 0.2126, 0.1159, 0.2535], ["As", "4e", 0.1427, 0.6128, 0.0697], ["Se", "4e", 0.0978, 0.1782, 0.932], ["Se", "4e", 0.2845, 0.7116, 0.9442], ["Se", "4e", 0.41, 0.0214, 0.7753]], "relaxed_in": "r²SCAN+rVV10", "before_relaxation": {"source": "a calculated one from the Alexandria database", "space_group": "P2_1/c", "cell": {"a": 7.116, "b": 7.682, "c": 11.863, "beta": 123.9}, "sites": [["Ca", "4e", 0.2151, 0.1157, 0.2536], ["As", "4e", 0.1434, 0.613, 0.0712], ["Se", "4e", 0.0966, 0.1777, 0.9298], ["Se", "4e", 0.2828, 0.7157, 0.9452], ["Se", "4e", 0.4128, 0.0216, 0.7783]]}}, "notes_on_the_results": {"notes": ["Through its 8 Se, Ca shares edges with 4 Ca and 2 As, and corners with 6 Ca and 4 As. Through its 3 Se, As shares edges with 2 Ca, and corners with 4 Ca.", "The relaxed crystal is itself among the listed phases, one built by analogy with a form of CaPSe₃.", "No moments survive from a start with parallel spins.", "The band gap is indirect, from a point near k = (0.27, 0, −0.2) to the zone-boundary point k = (0.5, 0, 0). The least direct gap lies at a point near k = (0.15, 0.05, −0.13). Here k is in the reciprocal axes of the conventional cell."], "on_the_method": {"known_error": "On compounds with a large volume per atom in our tests, it missed measured formation enthalpies by 0.06 eV per atom and volumes by 1.7% on average. Its competing phases and elements may have used any of our builds. Put on one zero, their energies agreed within 0.13 meV per atom in nine of ten, but about one magnetic run in fifty ended in another state."}}, "run_times": {"relaxation_and_ground_state": ["The learned potential PET-MAD, first guess at the structure, which DFT may not use (20 atoms): 22 s on 4 vCPUs (AMD EPYC).", "r²SCAN+rVV10 single point, 2 runs (20 atoms): 18 s (72 k-points) and 23 s (24 k-points, spin-polarised) on 16 vCPUs (Intel Xeon).", "r²SCAN+rVV10 relaxation (20 atoms, 24 k-points, 8 steps): 18 s on 16 vCPUs (Intel Xeon).", "r²SCAN+rVV10 single point with band energies, 4 runs (20 atoms, 24 k-points): from 21 s (bands at 17 k-points) to 31 s (bands at 67 k-points) on 16 vCPUs (Intel Xeon), summing to 1.9 min.", "Together these used 47 vCPU-minutes."]}}